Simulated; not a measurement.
{"formula": "LiSb(BO3)2", "space_group": "P2_1/c", "property": "relaxed structure and formation energy", "method": {"name": "r²SCAN", "program": "dft", "known_error": "On oxides and halides in our tests, it missed measured formation enthalpies by 0.07 eV per atom and volumes by 1% on average. Its competing phases and elements may have used any of our builds. Put on one zero, their energies agreed within 0.13 meV per atom in nine of ten, but about one magnetic run in fifty ended in another state."}, "notes": ["A learned potential took the relaxation's first steps, and DFT finished it. No distortion of lower symmetry was looked for, except any that an order of spins or orbitals brings, so the crystal may be unstable against one.", "The values with spin–orbit coupling rest on a further run, with no atom moved. All the others leave it out.", "The hull is built from a list of measured and predicted phases of these elements, in the same method. Most of those were relaxed by a learned potential and then loosely by DFT, which in a few left the potential's cell as it was.", "A label such as O1 counts that element's sites, in the structure's order.", "The formation energy is relative to bcc Li, rhombohedral Sb, α-rhombohedral B and O₂ molecules.", "The gap in r²SCAN is typically 20 to 30% too narrow, by our tests."], "structure": {"cell": {"a": 4.485, "b": 5.71, "c": 8.7, "beta": 117.87}, "sites": [["Li", "2a", 0, 0, 0], ["Sb", "2d", 0.5, 0, 0.5], ["B", "4e", 0.229, 0.1381, 0.7396], ["O", "4e", 0.0741, 0.6785, 0.9058], ["O", "4e", 0.264, 0.2027, 0.9004], ["O", "4e", 0.5014, 0.5491, 0.7742]], "relaxed_in": "r²SCAN", "before_relaxation": {"source": "a calculated one from the Open Quantum Materials Database", "space_group": "P2_1/c", "cell": {"a": 4.488, "b": 5.66, "c": 8.72, "beta": 118.36}, "sites": [["Li", "2a", 0, 0, 0], ["Sb", "2d", 0.5, 0, 0.5], ["B", "4e", 0.2345, 0.1366, 0.7406], ["O", "4e", 0.0688, 0.679, 0.9077], ["O", "4e", 0.2631, 0.1971, 0.9014], ["O", "4e", 0.4902, 0.5489, 0.7696]]}}, "values": {"formation_energy_eV_per_atom": -2.176, "energy_above_hull_meV_per_atom": 39, "cohesive_energy_eV_per_atom": 5.53, "band_gap_eV": 4.3, "gap_is_direct": false, "least_direct_gap_eV": 4.38, "density_g_per_cm3": 4.15, "volume_Å3_per_atom": 9.85, "magnetic_order": "none", "formation_energy_with_spin_orbit_eV_per_atom": -2.172, "band_gap_with_spin_orbit_eV": 4.31, "least_direct_gap_with_spin_orbit_eV": 4.38, "dimensions_of_bonding": 3, "is_polar": false, "nearest_neighbours_Å": {"B–O": 1.37, "Sb–O": 1.97, "Li–O": 2.1}, "neighbours": {"Li": "6 O (2 at 2.10, 2 at 2.11 and 2 at 2.41 Å) [LiO₆ octahedron, uneven bonds, angles 84 to 96°]", "Sb": "6 O (4 at 1.97 and 2 at 1.99 Å) [SbO₆ octahedron, angles 86 to 94°]", "B": "3 O (1 at 1.37 and 2 at 1.38 Å)", "O1": "1 B at 1.38 Å, 1 Sb at 1.97 Å and 1 Li at 2.10 Å", "O2": "1 B at 1.38 Å, 1 Sb at 1.97 Å and 1 Li at 2.11 Å", "O3": "1 B at 1.37 Å, 1 Sb at 1.99 Å (B–O–Sb 123°) and 1 Li at 2.41 Å"}, "shortest_distances_of_other_pairs_Å": {"Li–Sb": 3.63}, "lowest_mixture_of_other_formulas": [{"formula": "LiB3O5", "space_group": "Pna2_1", "share_of_atoms": 0.6, "formation_energy_eV_per_atom": -2.587, "structure_is_from": "the Materials Project"}, {"formula": "LiSb3O8", "space_group": "P2_1/c", "share_of_atoms": 0.4, "formation_energy_eV_per_atom": -1.656, "structure_is_from": "the Materials Project"}], "energy_above_that_mixture_meV_per_atom": 39}, "notes_on_the_results": {"notes": ["Through its 6 O, Li shares corners with 6 Sb and 6 B. Through its 6 O, Sb shares corners with 6 Li and 6 B. Through its 3 O, B shares corners with 3 Li and 3 Sb.", "Another structure of this formula, one from the Materials Project in space group P2_1/c too but with its atoms arranged differently, lies 51 meV per atom above the crystal.", "No moments survive from a start with parallel spins.", "The band gap is indirect, from a point near k = (0, 0.43, 0) to the zone-boundary point k = (0.5, 0, 0). The least direct gap lies at the zone-boundary point k = (0.5, 0, 0). Here k is in the reciprocal axes of the conventional cell."]}, "run_times": {"relaxation_and_ground_state": ["The learned potential PET-MAD, first guess at the structure, which DFT may not use (20 atoms): 15 s on 4 vCPUs (AMD EPYC).", "r²SCAN single point, 2 runs (20 atoms): 10 s (36 k-points) and 15 s (48 k-points, spin-polarised) on 4 vCPUs (Intel Xeon).", "r²SCAN single point (20 atoms, 200 k-points): 8 s on 16 vCPUs (Intel Xeon).", "r²SCAN relaxation (20 atoms, 48 k-points, 6 steps): 9 s on 16 vCPUs (Intel Xeon).", "r²SCAN single point with band energies (20 atoms, 48 k-points, bands at 120 k-points): 9 s on 16 vCPUs (Intel Xeon).", "r²SCAN single point with band energies, 2 runs (20 atoms, 48 k-points): 10 s (bands at 19 k-points) and 20 s (bands at 30 k-points) on 4 vCPUs (Intel Xeon).", "r²SCAN+SOC single point with band energies (20 atoms, 36 k-points, bands at 15 k-points): 16 s on 16 vCPUs (Intel Xeon).", "Together these used 16 vCPU-minutes."]}}